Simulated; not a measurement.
{"formula": "HfTi3C2S2", "space_group": "P3m1", "property": "optical response and colour of a metal", "method": {"name": "r²SCAN", "program": "dft", "known_error": "In our tests on 21 metals, its reflectance near 633 nm missed the measured one by 4 percentage points in the median, but by 19 to 28 in copper, TiN and AuAl₂, and in an earlier test by 38 in VN."}, "notes": ["The spectrum is that of independent particles, without local fields or spin–orbit coupling. The free electrons' damping isn't calculated, but taken as 0.1 eV. The transitions between bands are smeared by 0.1 eV, and their lifetimes, which would smooth peaks and dips, are left out.", "A reflectance is a flat surface's at normal incidence, and the colour is that of its mirror reflection in daylight. They and ε are means over polarisations. The film is free-standing and has that mean ε, and the sunlight is AM1.5G. The sphere is far smaller than the wavelength, and a value for a range is a mean over photon energy. The dip is the lowest clear local minimum from 390 to 750 nm, and its place is only rough.", "The lowest plasmon is taken as the first energy at which ε₁ rises through zero with an ε₂ under 2, or under 5 if that zero is sharp. The strongest peak of energy loss can lie far higher. Over 8 eV ε₁ often grazes zero, so the plasmon can be many eV wide, and another zero could have counted. Its energy hasn't been tested against measurement."], "values": {"unscreened_plasma_energy_of_free_electrons_eV": 2.67, "least_unscreened_plasma_energy_over_polarisations_eV": 2.18, "polarisation_of_plasmon_and_onset": "across c", "lowest_plasmon_eV": 9.29, "interband_onset_eV": null, "reflectance_percent": {"450 nm": 34, "550 nm": 43, "633 nm": 49, "650 nm": 50}, "permittivity_at_633_nm": {"ε1": 0.26, "ε2": 13}, "dip_in_reflectance": {"wavelength_nm": 420, "reflectance_percent": 32}, "interband_ε2": {"0.5 eV": 57, "0.75 eV": 48, "1 eV": 35, "1.25 eV": 28, "1.5 eV": 17, "2 eV": 12, "3 eV": 9.2, "5 eV": 12}, "colour_CIELAB": {"L*": 72, "a*": 1, "b*": 11, "C*": 11}, "sunlight_absorbed_by_an_opaque_piece_percent": 48, "daylight_through_a_10_nm_film_percent": 38, "width_of_hyperbolic_range_eV": 0.0, "absorption_of_a_small_sphere_in_water_um2_per_um3": {"400 to 700 nm": 20, "700 to 1350 nm": 6.4}, "mean_interband_ε2_from_800_to_2500_nm": 36}, "structure": {"cell": {"a": 3.255, "c": 11.409}, "sites": [["Hf", "1a", 0, 0, 0], ["Ti", "1a", 0, 0, 0.3086], ["Ti", "1b", "1/3", "2/3", 0.5], ["Ti", "1b", "1/3", "2/3", 0.7947], ["C", "1c", "2/3", "1/3", 0.4037], ["C", "1c", "2/3", "1/3", 0.8913], ["S", "1a", 0, 0, 0.6476], ["S", "1b", "1/3", "2/3", 0.1594]], "relaxed_in": "r²SCAN", "starting_structure": "a calculated one from the Open Quantum Materials Database"}, "ground_state": {"method": "r²SCAN", "program": "dft", "energy_above_hull_meV_per_atom": 15, "magnetic_order": "none"}, "notes_on_the_results": {"notes": ["The free electrons' plasma energy is 2.67 eV (2.9 across c and 2.2 along c). The plasmon is given for light polarised across c, where the crystal conducts best. That polarisation's ε₁ first rises through zero at 2.47 eV, but with an ε₂ of 7.5 that is too damped to count as a plasmon. The lowest zero that is sharp, or has little loss, is the plasmon at 9.29 eV.", "Up to 8 eV, the mean ε₂ of the transitions between bands has a local peak of 12 at 5.4 eV. For light polarised across c, the ε₂ of the transitions between bands is already over 1 at 0.3 eV, the lowest energy that is looked at, so no onset is given. A clear window, in which it stays under 1 just above the plasmon, is looked for only where the plasmon lies under 5 eV.", "At 633 nm, by axis, ε is −3.2 + 11i across c and 7.2 + 16i along c. Depending on the polarisation, it reflects 51% across c and 45% along c, a contrast of 6 points.", "Between 0.5 and 5 eV, a small sphere of it in water absorbs with its most prominent peak at 2.56 eV, where its cross-section for each volume is 24 μm² per μm³ and ε is 0.61 + 6.9i for the polarisation that absorbs most. By 5 eV that cross-section has risen further, to 34. The sphere's plasmon needs ε₁ near −3.5 and a small ε₂.", "From 0.38 eV to 2.46 eV, ε₁ is negative for one polarisation and positive for another, and that is the widest of several such stretches. But to count as hyperbolic it has to be larger in size than ε₂ in both, and no such range is 0.05 eV wide. Within that stretch it comes nearest at 1.69 eV, where ε is −6.1 + 13i across c and 7.0 + 15i along c."]}, "run_times": {"this_property": ["r²SCAN single point with independent-particle optics (8 atoms, 676 k-points, 96 bands, k·p interpolation between the k-points): 52 s on 4 vCPUs (AMD EPYC)."]}}